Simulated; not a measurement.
{"formula": "MoSn2", "space_group": "P6_222", "property": "surface energy and work function", "of": {"face": "(0 0 0 1)", "termination": "half a plane of Sn, with Sn at 1.47 Å beneath it as cut"}, "method": {"name": "r²SCAN on a slab", "program": "dft", "known_error": "In our r²SCAN tests, work functions were 0.2 eV too low on average and up to 0.7 (37 faces of 16 crystals), and five elements' mean surface energies within 21% of measurement; compounds' are untested."}, "notes": ["The surface stress is rough: in our test on one face of a metal, it went from 0.8 to 1.9 N/m with the mesh and the thickness.", "The cut leaves half of one plane on each side, and a face that ends in a whole plane can have very different values.", "The cut breaks 38.0 Sn–Sn (2.94 to 3.64 Å) and 15.2 Mo–Sn (2.86 Å) bonds per nm², for the two new faces together.", "The slab is bare and stoichiometric. A learned potential (PET-OMat) chose its cut and starting positions, from which r²SCAN relaxed it. A reconstruction may have been missed, and no other thickness was tried.", "The values leave out spin–orbit coupling.", "The remaining notes are on the crystal's structure and ground state.", "r²SCAN puts grey tin, the reference for Sn, about 0.1 eV per atom too far below white tin, the metal (against the real difference in Mehl et al., arXiv:2010.07168). So a metal's formation energy can be about 0.1 eV too high for each Sn atom, as our fit to measured intermetallics also finds, with a wide scatter. That changes its energy above the hull only where elemental Sn is a competing phase."], "values": {"surface_energy_J_per_m2": 1.17, "work_function_eV": 4.52, "tensile_surface_stress_averaged_over_directions_N_per_m": 0.2, "outer_atoms_move_out_from_slab_middle_A": {"Sn": 0.0}}, "structure": {"cell": {"a": 5.513, "c": 14.241}, "sites": [["Mo", "3a", 0, 0, 0], ["Mo", "3c", 0.5, 0, 0], ["Sn", "6f", 0.5, 0, 0.3968], ["Sn", "6j", 0.1673, 0.3346, 0.5]], "relaxed_in": "r²SCAN", "starting_structure": "a calculated one from the Materials Project", "slab": {"atoms": 36, "thickness_A": 14.2, "surface_cell": {"a": 5.51, "b": 9.55, "gamma": 90.0}}}, "ground_state": {"method": "r²SCAN", "program": "dft", "energy_above_hull_meV_per_atom": 61, "magnetic_order": "none"}, "notes_on_the_results": {"notes": ["Another cut of this face gives 1.16 J/m², as the mean of its two sides."]}, "run_times": {"this_property": ["The learned potential PET-OMat, first guess at the structure, which DFT may not use (18 atoms): 7 s on 4 vCPUs (AMD EPYC).", "The learned potential PET-OMat, screening and relaxations of candidate slabs, 3 runs (at most 112 atoms): from 34 s (1 face) to 4.5 min (13 faces) on 16 vCPUs (AMD EPYC), summing to 6.1 min.", "r²SCAN relaxation in a fixed cell, 5 runs (cell with vacuum): from 3.0 min (18 atoms, 49 k-points, 6 steps) to 34 min (54 atoms, 21 k-points, 10 steps) on 16 vCPUs (AMD EPYC), summing to 96 min.", "r²SCAN single point, 9 runs: from 19 s (18 atoms, 500 k-points) to 8.6 min (54 atoms, 40 k-points, cell with vacuum) on 16 vCPUs (AMD EPYC), summing to 33 min.", "Together these used 36 vCPU-hours.", "These runs were for 5 cuts of its faces together."]}}